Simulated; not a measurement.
{"formula": "MnSAt", "space_group": "Pmmn", "property": "electric field gradients and quadrupole couplings", "method": {"name": "r²SCAN+rVV10", "program": "dft", "known_error": "In our tests on 74 crystals, none a known magnet or with a U, 83 quadrupole couplings lay typically 10% from the measured ones, but small ones can be far off, and in four salts with nearly degenerate d orbitals Fe's Mössbauer splittings were mostly 1.6 to 3 times too large."}, "notes": ["The gradients are for atoms at rest. Vzz is the tensor's principal value of largest size. A coupling is the size of eQVzz/h, for the isotope's tabulated quadrupole moment Q (Stone, IAEA, INDC(NDS)-0833, 2021).", "Spin–orbit coupling is left out, which can move the gradients at and beside At. In our tests it moved some heavy elements' by next to nothing, and Bi's in Bi₂Se₃ by over half.", "We haven't compared a gradient at At with measurement, so the known error doesn't cover it.", "The gradients are those of the magnetic state, whose order, uneven filling of the orbitals or slight distortion can give a site a gradient or an asymmetry that the structure's symmetry forbids. Where it makes a site's atoms differ, the largest is given. An NQR line leaves out the hyperfine field of that order, which would split it.", "The remaining notes are on the crystal's structure and ground state.", "Nearly all the compounds of At from which the hull is built are copies of like elements' compounds, so a missing competing phase is likelier than usual.", "Spin–orbit coupling, left out unless a result names it, is strong in At. In our r²SCAN tests it raised four astatides' formation energies by 0.2 eV per At atom, lowered KAtF₄'s by as much, and narrowed the astatides' gaps by up to 0.9 eV.", "r²SCAN+rVV10 can give a metal moments that are too large, or that the real one lacks, and can choose the wrong order.", "r²SCAN's large moments on Mn made several metals' volumes over 5% too large in our tests."], "caution": "Some of these results are doubtful; see the notes after them.", "structure": {"origin_choice": 2, "cell": {"a": 3.752, "b": 4.837, "c": 8.914}, "sites": [["Mn", "2a", 0.25, 0.25, 0.0974], ["S", "2b", 0.25, 0.75, 0.0753], ["At", "2b", 0.25, 0.75, 0.6577]], "relaxed_in": "r²SCAN+rVV10", "starting_structure": "a guess, made by putting other elements into a structure that a learned potential had relaxed, and scaling its cell"}, "values": {"sites": {"Mn": {"Vzz_1e21_V_per_m2": -1.01, "asymmetry": 0.53, "Vzz_axis": "along a", "isotope": "55Mn", "quadrupole_coupling_size_MHz": 8.1, "highest_NQR_line_MHz": 2.31}, "S": {"Vzz_1e21_V_per_m2": -4.45, "asymmetry": 0.73, "isotope": "33S", "quadrupole_coupling_size_MHz": 7.47, "highest_NQR_line_MHz": 4.05}, "At": {"Vzz_1e21_V_per_m2": -91.0, "asymmetry": 0.33}}}, "ground_state": {"method": "r²SCAN+rVV10", "program": "dft", "energy_above_hull_meV_per_atom": 76, "magnetic_order": "antiferromagnetic", "kind_of_order_is_decided_in_this_method": false}, "notes_on_the_results": {"notes": ["At Mn, a coarser mesh of k-points changes the gradient by 7%.", "By Löwdin's projections, Mn's d orbitals hold 5.38 electrons, and dxy + dx²−y² − (dxz + dyz)/2 − dz² is −0.02, with z along the axis of Vzz. These counts move charge from anions to cations, so they compare only between sites with like neighbours, and to about 0.03 electron. A positive imbalance makes Vzz more positive, but uneven p orbitals, which aren't counted, often outweigh it.", "At S and At, a coarser mesh of k-points may change the gradient by up to a quarter, or by 0.04 × 10²¹ V/m² where it is small.", "The remaining notes are on the crystal's structure and ground state.", "The magnetic order is undecided, since the lowest states are too close to rank with confidence.", "Against the structure on which the magnetic orders were first compared, the lowest one's relaxation shifts atoms by up to 0.07 Å."]}, "run_times": {"this_property": ["r²SCAN+rVV10 single point with electric field gradients, 2 runs (12 atoms, spin-polarised): 44 s (280 k-points) and 84 s (588 k-points) on 16 vCPUs (Intel Xeon).", "r²SCAN+rVV10 single point (12 atoms, 280 k-points, spin-polarised): 87 s on 16 vCPUs (Intel Xeon).", "Together these used 57 vCPU-minutes."]}}